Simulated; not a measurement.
{"material": "amorphous Si₈₉Ca₁₁ oxide", "family": "silicate glasses and oxynitrides", "design": {"base": "Si", "second": "Ca", "second_percent": 11, "third": null, "third_percent": 0, "fourth": null, "fourth_percent": 0, "nitrogen": 0}, "nominal_atomic_percent": {"Ca": 3.81, "O": 65.4, "Si": 30.8}, "method": "One cell of this glass, which learned potentials quenched from the melt and DFT then relaxed. One cell's values scatter about the glass's. Springs kept the hot anions from pairing. So fast a quench leaves more disorder than a real glass has, and the composition may really crystallise or unmix. VASP then calculated the cells in r²SCAN+rVV10 at one k-point, without spin. A cell counts as relaxed if no force is over 0.15 eV/Å. A learned potential proposes how the ions follow a strain or a field, and directions in which it slides are pinned. That can leave one cell's modulus a fifth too high. The moduli are Voigt's averages, an upper bound. Neighbours are counted within 1.32 times the cation's usual distance to its three nearest anions, and their means are over the cations. The mean bond length averages each kind of bond's median. The formation energy is from the elements' crystals and molecules, whose runs had their own cutoff and k-meshes, with no correction. The electrons' responses are plain r²SCAN's. The spectrum is of independent electrons on a finer mesh, with the empty bands raised by HSE06's shift. Tauc's line is fitted where α is 30,000 to 200,000 per cm, and no gap is given where it ends well below the cells' lowest transitions. The index is at 633 nm, from ε∞ in a finite field, with that spectrum's dispersion.", "check_against_measurements": {"summary": "Against measurements on dense films and bulk glasses of oxides and oxynitrides, this method's mean error, and its root-mean-square error in a change, were: density 1% low and 5% (45 cases); Young's modulus 18% low and 21% (29 cases); index 1% high and 3% (34 cases); dielectric constant κ 3% low and 37% (76 cases); Tauc gap 13% low and 23% (31 cases, and 1 with no value). Over amorphous materials of all sorts, they were 1% high and 2% for 50 bond lengths, and 1% high and 13% for 53 coordination numbers. No formation energy or thermal conductivity was compared.", "properties": {"density": {"bar": "met", "least_change_taken_as_resolved": "12%"}, "Young's modulus": {"bar": "missed, with an error in a change of 21% (23% among films), against a bar of 11% and 64% for predicting no change", "least_change_taken_as_resolved": "26%"}, "refractive index": {"bar": "missed, with an error in a change of 4.1% among films, against a bar of 3.5% and 19% for predicting no change", "least_change_taken_as_resolved": "7%"}, "dielectric constant κ": {"bar": "missed, with an error in a change of 37% (45% among films), against a bar of 15% and 90% for predicting no change", "least_change_taken_as_resolved": "57%"}, "Tauc gap": {"bar": "missed, with an error in a change of 23%, against a bar of 9% and 39% for predicting no change", "least_change_taken_as_resolved": "26%"}, "mean bond length": {"bar": "missed, with an error in a change of 2.7% among films, against a bar of 2% and 22% for predicting no change", "least_change_taken_as_resolved": "4%"}, "mean coordination number": {"bar": "missed, with an error in a change of 13% (15% among films), against a bar of 10% and 69% for predicting no change", "least_change_taken_as_resolved": "17%"}}}, "atoms_in_the_cell": {"Ca": 3, "O": 65, "Si": 31}, "density_g_per_cm3": 2.427, "youngs_modulus_gpa": 73.799, "mean_coordination": 4.176, "mean_bond_length_angstrom": 1.727, "formation_energy_ev_per_atom": -3.003, "static_dielectric_constant": 4.91, "refractive_index": 1.516, "tauc_gap_ev": 7.165, "bulk_modulus_gpa": 44.378, "shear_modulus_gpa": 30.175, "electronic_dielectric_constant": 2.271, "hse06_gap_between_levels_at_gamma_ev": 5.756, "failures": [], "structure_from_the_learned_potential": {"cubic_cell_side_angstrom": 11.179, "positions_angstrom": {"Ca": [[1.494, 6.003, 8.718], [6.61, 8.183, 9.328], [3.333, 2.917, 10.254]], "O": [[7.943, 10.662, 5.2], [0.014, 6.585, 1.301], [0.0, 3.474, 5.743], [10.795, 5.243, 3.698], [4.518, 1.653, 5.328], [5.964, 3.648, 10.822], [10.765, 8.981, 0.319], [6.309, 7.291, 0.081], [7.654, 0.814, 9.388], [8.641, 10.058, 10.718], [8.892, 6.571, 2.587], [1.51, 3.697, 2.021], [2.407, 2.899, 6.232], [1.633, 10.079, 4.819], [3.59, 0.429, 7.517], [0.767, 3.587, 8.244], [6.574, 0.071, 3.161], [6.063, 5.242, 1.803], [10.53, 5.787, 9.137], [2.594, 5.869, 2.884], [9.491, 2.953, 3.992], [2.875, 8.511, 6.503], [8.027, 5.26, 10.129], [3.367, 8.23, 3.941], [6.457, 7.498, 2.855], [3.602, 9.553, 10.924], [4.101, 0.936, 10.14], [10.9, 1.888, 1.999], [1.582, 1.391, 9.236], [10.475, 10.114, 6.134], [10.445, 9.346, 8.789], [8.544, 1.207, 7.066], [0.596, 3.04, 10.856], [7.943, 7.252, 5.052], [7.316, 0.827, 0.789], [9.936, 7.715, 6.67], [10.131, 4.327, 1.376], [4.23, 7.276, 1.602], [3.888, 3.95, 1.286], [1.987, 10.015, 8.945], [1.103, 0.441, 6.939], [6.043, 10.262, 10.475], [5.884, 5.035, 8.581], [1.583, 7.805, 10.58], [8.882, 7.669, 9.964], [4.754, 3.995, 6.384], [9.189, 5.13, 5.752], [6.107, 0.228, 6.903], [9.117, 0.452, 3.058], [8.398, 9.128, 3.182], [1.779, 8.293, 1.947], [10.036, 1.952, 9.137], [4.261, 10.311, 5.25], [7.691, 3.211, 8.673], [5.344, 8.798, 7.664], [0.029, 0.928, 4.517], [3.508, 3.642, 3.922], [8.252, 9.748, 7.532], [4.374, 6.408, 6.992], [5.927, 2.533, 2.095], [8.154, 6.41, 7.798], [3.292, 7.718, 8.9], [3.378, 4.526, 8.725], [1.56, 5.462, 6.617], [4.787, 0.181, 1.341]], "Si": [[5.808, 6.868, 1.492], [10.188, 1.576, 3.435], [10.217, 5.709, 2.249], [0.528, 10.993, 5.571], [2.637, 8.845, 9.853], [8.0, 10.634, 3.621], [0.358, 2.481, 9.322], [5.551, 3.854, 1.231], [2.13, 0.256, 8.171], [4.562, 10.87, 10.969], [6.877, 4.281, 9.579], [9.75, 9.009, 10.235], [4.522, 4.961, 7.68], [2.887, 4.313, 2.591], [0.723, 7.929, 0.792], [1.233, 3.937, 6.677], [9.805, 9.214, 7.277], [7.652, 11.053, 6.704], [3.022, 9.286, 5.099], [3.799, 3.091, 5.443], [10.143, 4.227, 4.801], [6.115, 0.928, 1.887], [4.073, 7.921, 7.439], [7.431, 11.09, 10.665], [8.791, 6.606, 6.293], [3.001, 7.422, 2.611], [4.625, 0.333, 6.267], [7.936, 7.587, 3.45], [8.525, 1.855, 8.546], [9.035, 6.185, 9.232], [0.161, 3.246, 1.253]]}}, "structure_relaxed_by_dft": {"cubic_cell_side_angstrom": 11.159, "positions_angstrom": {"Ca": [[1.492, 6.003, 8.692], [6.617, 8.18, 9.31], [3.323, 2.91, 10.223]], "O": [[7.921, 10.599, 5.202], [0.006, 6.574, 1.296], [0.005, 3.468, 5.732], [10.776, 5.237, 3.692], [4.526, 1.647, 5.313], [5.952, 3.625, 10.796], [10.756, 8.987, 0.329], [6.324, 7.298, 0.081], [7.635, 0.825, 9.373], [8.624, 10.044, 10.694], [8.858, 6.554, 2.584], [1.491, 3.692, 2.028], [2.413, 2.897, 6.22], [1.642, 10.07, 4.806], [3.587, 0.426, 7.496], [0.778, 3.584, 8.226], [6.545, 0.074, 3.179], [6.045, 5.238, 1.786], [10.516, 5.755, 9.119], [2.591, 5.857, 2.871], [9.463, 2.95, 3.982], [2.874, 8.503, 6.496], [8.018, 5.242, 10.127], [3.369, 8.201, 3.939], [6.42, 7.479, 2.863], [3.585, 9.535, 10.918], [4.082, 0.929, 10.11], [10.869, 1.874, 1.982], [1.577, 1.386, 9.224], [10.462, 10.09, 6.115], [10.444, 9.331, 8.777], [8.542, 1.195, 7.047], [0.596, 3.046, 10.835], [7.922, 7.245, 5.054], [7.301, 0.819, 0.804], [9.926, 7.693, 6.667], [10.095, 4.319, 1.367], [4.216, 7.265, 1.571], [3.871, 3.939, 1.273], [1.985, 9.99, 8.924], [1.097, 0.447, 6.929], [6.026, 10.247, 10.455], [5.874, 5.04, 8.573], [1.576, 7.783, 10.559], [8.89, 7.649, 9.961], [4.76, 3.99, 6.367], [9.173, 5.12, 5.751], [6.103, 0.232, 6.907], [9.088, 0.446, 3.063], [8.369, 9.107, 3.161], [1.777, 8.284, 1.948], [10.017, 1.951, 9.122], [4.274, 10.282, 5.237], [7.677, 3.214, 8.633], [5.341, 8.796, 7.659], [0.031, 0.934, 4.504], [3.509, 3.631, 3.909], [8.244, 9.721, 7.537], [4.371, 6.401, 6.971], [5.914, 2.536, 2.1], [8.134, 6.408, 7.801], [3.297, 7.699, 8.887], [3.369, 4.518, 8.698], [1.558, 5.466, 6.598], [4.77, 0.187, 1.341]], "Si": [[5.798, 6.864, 1.482], [10.16, 1.571, 3.424], [10.187, 5.7, 2.245], [0.53, 10.981, 5.555], [2.633, 8.826, 9.839], [7.972, 10.605, 3.621], [0.359, 2.483, 9.304], [5.536, 3.846, 1.223], [2.13, 0.256, 8.156], [4.548, 10.852, 10.953], [6.866, 4.272, 9.561], [9.741, 9.001, 10.223], [4.52, 4.956, 7.661], [2.876, 4.299, 2.582], [0.72, 7.918, 0.796], [1.239, 3.935, 6.661], [9.799, 9.197, 7.267], [7.643, 11.023, 6.698], [3.025, 9.268, 5.084], [3.805, 3.083, 5.427], [10.122, 4.218, 4.794], [6.097, 0.929, 1.899], [4.074, 7.911, 7.426], [7.413, 11.076, 10.648], [8.77, 6.593, 6.29], [3.003, 7.409, 2.6], [4.63, 0.328, 6.254], [7.905, 7.572, 3.448], [8.51, 1.856, 8.522], [9.023, 6.167, 9.228], [0.149, 3.239, 1.249]]}}, "run_times": ["melt and quench on the learned potential PET-MAD-S 1.6 (with VASP's single points, to correct its pressure), 6 runs (99 to 101 atoms): 4,015 to 10,572 s each on 4 vCPUs (AMD EPYC).", "r²SCAN+rVV10 relaxation in VASP, 6 runs (99 to 101 atoms): 356 to 1,188 s each on 16 vCPUs (AMD EPYC, Intel Xeon).", "r²SCAN response to a field in VASP, 4 runs (99 to 101 atoms): 889 to 4,479 s each on 16 vCPUs (AMD EPYC, Intel Xeon).", "r²SCAN+rVV10 force constants in VASP, 4 runs (99 to 101 atoms): 404 to 680 s each on 16 vCPUs (AMD EPYC, Intel Xeon).", "r²SCAN+rVV10 elastic constants in VASP, 6 runs (99 to 101 atoms): 658 to 1,236 s each on 16 vCPUs (AMD EPYC, Intel Xeon).", "HSE06 levels in VASP, 4 runs (99 to 101 atoms): 158 to 187 s each on 16 vCPUs (AMD EPYC, Intel Xeon).", "r²SCAN optical spectrum in VASP, 4 runs (99 to 101 atoms): 426 to 767 s each on 16 vCPUs (AMD EPYC, Intel Xeon)."]}